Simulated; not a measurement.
{"formula": "C6H10O5", "space_group": "P2_1", "property": "orbital make-up of the electronic states", "method": {"name": "r²SCAN+rVV10, with Löwdin's projections of the states", "program": "our DFT code", "known_error": "In our tests on 61 crystals, our DFT code and VASP agreed within 0.05 eV on a centre and 1 point on a share nine times in ten, but another choice of orbitals often changes a share by 10 to 60% of itself, and typically moves a centre by 0.1 eV, or by 0.3 for an early metal's d and 0.7 for a metal's p."}, "notes": ["Our DFT code projects the states on free atoms' orbitals, made orthogonal by Löwdin's method, and our own script averages over energy, so counts and shares are approximate.", "A shell's centre is the mean energy of the middle 80% of its filled states, over all its element's atoms, and its marks are the means around their 10% and 90% points. Its count includes its share of the bonds, so a formally empty shell has one too.", "Energies are from the valence-band top, and states are counted down to −12 eV. A shell may have gaps between its marks, so its centre is a mean and needn't be a level. Weight in a distant band can pull a mark far out, and the centre too.", "The shares of the highest filled and the lowest empty state are means over any states that are degenerate with them. Those within 0.3 eV can differ, since a flatter band nearby can outweigh that state.", "The rest of the states lies in shells that aren't named, such as most elements' outer s, or in no orbital, as between the atoms.", "The remaining notes are on the crystal's structure and ground state.", "In a crystal of molecules, the gap in r²SCAN+rVV10 was typically 35 to 45% narrower than by G₀W₀ in our tests."], "caution": "Some of these results are doubtful; see the notes after them.", "values": {"filled_shells": {"C 2p": {"electrons_per_atom": 2.6, "centre_eV": -5.06, "lower_mark_eV": -9.1, "upper_mark_eV": -1.6}, "H 1s": {"electrons_per_atom": 0.6, "centre_eV": -5.32, "lower_mark_eV": -10.4, "upper_mark_eV": -1.6}, "O 2p": {"electrons_per_atom": 4.7, "centre_eV": -3.58, "lower_mark_eV": -8.2, "upper_mark_eV": -0.5}}, "shares_within_0.3_eV_of_the_valence_band_top_percent": {"O 2p": 74, "C 2p": 19, "H 1s": 4, "the rest": 4}, "shares_within_0.3_eV_of_the_conduction_band_bottom_percent": {"C 2p": 52, "O 2p": 38, "H 1s": 3, "the rest": 7}, "shares_of_the_highest_filled_state_percent": {"O 2p": 74, "C 2p": 19, "H 1s": 3, "the rest": 4}, "shares_of_the_lowest_empty_state_percent": {"C 2p": 52, "O 2p": 37, "H 1s": 3, "the rest": 7}}, "structure": {"cell": {"a": 6.112, "b": 8.651, "c": 6.364, "beta": 92.49}, "sites": [["C", "2a", 0.01, 0, 0.4472], ["C", "2a", 0.0343, 0.6029, 0.7429], ["C", "2a", 0.1221, 0.0793, 0.6324], ["C", "2a", 0.2382, 0.5323, 0.8475], ["C", "2a", 0.3502, 0.4587, 0.6602], ["C", "2a", 0.3881, 0.6431, 0.9717], ["H", "2a", 0.0199, 0.1743, 0.6865], ["H", "2a", 0.0704, 0.7201, 0.691], ["H", "2a", 0.1036, 0.107, 0.1544], ["H", "2a", 0.0365, 0.9494, 0.8714], ["H", "2a", 0.1025, 0.8973, 0.407], ["H", "2a", 0.276, 0.1279, 0.5813], ["H", "2a", 0.305, 0.3552, 0.0447], ["H", "2a", 0.2961, 0.6978, 0.0957], ["H", "2a", 0.3716, 0.8348, 0.8045], ["H", "2a", 0.4766, 0.0775, 0.9549], ["O", "2a", 0.1723, 0.976, 0.8009], ["O", "2a", 0.1739, 0.4073, 0.9787], ["O", "2a", 0.2071, 0.4472, 0.4945], ["O", "2a", 0.4658, 0.9092, 0.342], ["O", "2a", 0.4827, 0.7554, 0.8397]], "relaxed_in": "r²SCAN+rVV10", "starting_structure": "a measured one from the Crystallography Open Database"}, "ground_state": {"method": "r²SCAN+rVV10", "program": "our DFT code", "energy_above_hull_meV_per_atom": 202, "magnetic_order": "none"}, "notes_on_the_results": {"notes": ["What a shell has below the lowest energy that is counted, as in the 2s bands of N, O and F, is left out, so its count can be short. That limit may run through a band here, so the marks and centres of H 1s may depend on it.", "The remaining notes are on the crystal's structure and ground state.", "Its volume ends 7% smaller than in the measured structure from which it began. The calculation leaves out thermal and zero-point expansion."]}, "run_times": {"this_property": ["Our DFT code, r²SCAN+rVV10 single point with density of states (42 atoms, 48 k-points, 567-point k-mesh for the density of states): 2.0 min on 16 vCPUs (Intel Xeon)."]}}